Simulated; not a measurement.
{"formula": "MnPa4O10", "space_group": "I4/m", "property": "relaxed structure and formation energy", "method": {"name": "r²SCAN", "program": "dft", "known_error": "On compounds of Pa to Cm in our tests, with or without rVV10, it missed over 50 measured formation enthalpies by 0.07 to 0.08 eV per atom and 147 volumes by 2.2% on average. Its competing phases and elements may have used any of our builds. Put on one zero, their energies agreed within 0.13 meV per atom in nine of ten, but about one magnetic run in fifty ended in another state."}, "notes": ["A learned potential took the relaxation's first steps, and DFT finished it. No distortion of lower symmetry was looked for, except any that an order of spins or orbitals brings, so the crystal may be unstable against one.", "The values with spin–orbit coupling rest on a further run, with no atom moved and the spins started along c. All the others leave it out. With Pa to Cm we haven't tested the coupling's effect on the formation energy against measurement, and it can differ much between functionals and between programs.", "The hull is built from a list of measured and predicted phases of these elements, in the same method. Most of those were relaxed by a learned potential and then loosely by DFT, which in a few left the potential's cell as it was.", "In our tests the cohesive energies of 22 transition metals missed by 0.4 eV per atom on average, and a compound carries its elements' errors in proportion.", "In our tests the cohesive energies of Th to Cm missed by up to 1 eV per atom.", "The states at the Fermi level are averaged over about 0.1 eV.", "A label such as O1 counts that element's sites, in the structure's order.", "Our list of phases has no other structure of this formula, so none was compared.", "Few compounds of Pa have been made, so a missing competing phase is likelier than usual.", "A partly filled 5f shell has several states in r²SCAN, and a calculation can end in one that is up to 0.1 eV per atom above the lowest, with another gap and another ranking of the magnetic orders.", "The moments on protactinium are the spins alone, without the orbital moment, which opposes the spin and is usually as large or larger. The real moments on protactinium, and their order, may be quite different, or they may vanish.", "Protactinium has no stable isotope, so this crystal is radioactive.", "Without a U, r²SCAN can turn an insulating oxide or halide with moments into a metal.", "r²SCAN can give a metal moments that are too large, or that the real one lacks, and can choose the wrong order."], "caution": "Some of these results are doubtful; see the notes after them.", "values": {"formation_energy_eV_per_atom": -3.626, "energy_above_hull_meV_per_atom": 0, "cohesive_energy_eV_per_atom": 7.44, "band_gap_eV": 0.0, "states_at_fermi_level_per_eV_per_atom": 0.4, "unenhanced_sommerfeld_coefficient_mJ_per_K2_per_mol_of_atoms": 0.94, "density_g_per_cm3": 9.71, "volume_Å3_per_atom": 12.99, "magnetic_order": "ferrimagnetic", "kind_of_order_is_decided_in_this_method": true, "net_moment_μB_per_formula_unit": 3.0, "formation_energy_with_spin_orbit_eV_per_atom": -3.65, "band_gap_with_spin_orbit_eV": 0.0, "states_at_fermi_level_with_spin_orbit_per_eV_per_atom": 0.57, "dimensions_of_bonding": 3, "is_polar": false, "nearest_neighbours_Å": {"Pa–O": 2.29, "Mn–O": 2.37}, "neighbours": {"Mn": "8 O at 2.37 Å [MnO₈ cube]", "Pa": "8 O at 2.29 to 2.36 Å [PaO₈ cube]", "O1": "4 Pa at 2.36 Å", "O2": "3 Pa (1 at 2.29, 1 at 2.31 and 1 at 2.32 Å) and 1 Mn at 2.37 Å"}, "shortest_distances_of_other_pairs_Å": {"Pa–Pa": 3.77, "Mn–Pa": 3.78}, "lowest_mixture_of_other_formulas": [{"formula": "MnPa2O6", "space_group": "Pbcn", "share_of_atoms": 0.6, "formation_energy_eV_per_atom": -3.458, "structure_is_by_analogy": true}, {"formula": "PaO2", "space_group": "Fm-3m", "share_of_atoms": 0.4, "formation_energy_eV_per_atom": -3.833, "structure_is_from": "the Materials Project"}], "energy_above_that_mixture_meV_per_atom": -18}, "structure": {"cell": {"a": 8.511, "c": 5.379}, "sites": [["Mn", "2a", 0, 0, 0], ["Pa", "8h", 0.2041, 0.3982, 0], ["O", "4d", 0, 0.5, 0.25], ["O", "16i", 0.1008, 0.2041, 0.2541]], "relaxed_in": "r²SCAN", "before_relaxation": {"source": "a calculated one from the Alexandria database", "space_group": "I4/m", "cell": {"a": 8.555, "c": 5.407}, "sites": [["Mn", "2a", 0, 0, 0], ["Pa", "8h", 0.2036, 0.3981, 0], ["O", "4d", 0, 0.5, 0.25], ["O", "16i", 0.1009, 0.2045, 0.2546]]}}, "notes_on_the_results": {"notes": ["Through its 8 O, Mn shares edges with 12 Pa. Through its 8 O, Pa shares edges with 3 Mn and 9 Pa.", "The formation energy is relative to antiferromagnetic δ-Mn (lower in r²SCAN than its usual form), tetragonal Pa and O₂ molecules.", "The relaxed crystal is itself among the listed phases, one from Alexandria.", "Its Fermi level lies about 0.4 eV above a gap of about 2.3 eV, with 2 electrons between them for every 15 atoms. r²SCAN puts the filled 5f levels of protactinium too high and the empty ones too low, which can close a gap, and then makes its magnetic order unreliable.", "Spin–orbit coupling's change in the states at the Fermi level is so large that it may come from a sharp peak in the density of states, and is then unreliable."]}, "run_times": {"relaxation_and_ground_state": ["The learned potential PET-OMat, first guess at the structure, which DFT may not use (15 atoms): 8 s on 4 vCPUs (AMD EPYC).", "r²SCAN single point, 5 runs (15 atoms, spin-polarised): from 9 s (45 k-points) to 16 s (160 k-points, light settings) on 4 vCPUs, summing to 65 s.", "r²SCAN single point, 13 runs (spin-polarised): from 6 s (15 atoms, 96 k-points, light settings) to 41 s (30 atoms, 80 k-points, light settings) on 16 vCPUs, summing to 4.1 min.", "r²SCAN relaxation, 6 runs (15 atoms, spin-polarised): from 15 s (256 k-points, 6 steps) to 81 s (245 k-points, 9 steps) on 16 vCPUs, summing to 4.4 min.", "r²SCAN single point with band energies, 3 runs (15 atoms, 500 k-points, spin-polarised): from 32 s (bands at 36 k-points) to 46 s (bands at 191 k-points) on 16 vCPUs, summing to 2.0 min.", "r²SCAN single point with density of states (15 atoms, 6×6×6 k-mesh, 12×12×12 k-mesh for the density of states, spin-polarised): 25 s on 16 vCPUs (Intel Xeon).", "r²SCAN+SOC single point with density of states (15 atoms, 6×6×6 k-mesh, 12×12×12 k-mesh for the density of states): 99 s on 16 vCPUs (AMD EPYC).", "Together these used 3.4 vCPU-hours."]}}